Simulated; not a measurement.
{"formula": "ErFe2Si2", "space_group": "I4/mmm", "property": "plasma frequency and Fermi velocity", "method": {"name": "r²SCAN", "program": "Our DFT code and BoltzTraP2 26.3.1", "known_error": "In our tests on 28 metals, its plasma frequencies missed the measured ones by 13% in the median and were mostly too high, most of all in the magnets Fe and FeSn, at 1.7 and 2.6 times the measured."}, "notes": ["BoltzTraP2 interpolated the bands from 556 irreducible k-points. The sums over the Fermi surface are at 300 K, without spin–orbit coupling. The plasma frequency is Drude's, unscreened. All electrons are taken to have one mean free path λ, which isn't calculated. Correlations that make electrons heavier are left out.", "These are the figures of the magnetic order that is given, and can change much with that order.", "The remaining notes are on the crystal's structure and ground state.", "Er is calculated as trivalent, with its 4f electrons held in the core, so their moment and levels are left out. Its PAW file is pslibrary's, regenerated with an added f projector that was set by agreement with VASP.", "r²SCAN can give a metal moments that are too large, or that the real one lacks, and can choose the wrong order."], "structure": {"cell": {"a": 3.83, "c": 10.421}, "sites": [["Er", "2a", 0, 0, 0], ["Fe", "4d", 0, 0.5, 0.25], ["Si", "4e", 0, 0, 0.3867]], "relaxed_in": "r²SCAN", "starting_structure": "a calculated one from the Materials Project"}, "values": {"plasma_frequency_eV": 4.01, "rms_fermi_velocity_1e5_m_per_s": 5.82, "resistivity_times_mean_free_path_1e-16_ohm_m2": 20.6, "lowest_plasma_frequency_eV": 3.46, "highest_plasma_frequency_eV": 4.93, "resistivity_times_mean_free_path_along_best_axis_1e-16_ohm_m2": 15.1, "resistivity_times_mean_free_path_along_worst_axis_1e-16_ohm_m2": 25.2, "spin_polarisation_of_current_percent": 85}, "ground_state": {"method": "r²SCAN", "program": "our DFT code", "energy_above_hull_meV_per_atom": 0, "magnetic_order_without_4f_moments": "ferromagnetic"}, "notes_on_the_results": {"notes": ["The plasma frequency is 3.46 eV in the ab plane and 4.93 along c, with a root mean square of 4.01.", "The resistivity times λ is 25.2 × 10⁻¹⁶ Ω m² in the ab plane and 15.1 along c, with a harmonic mean of 20.6.", "The mean plasma frequency is 3.85 eV for the majority spin and 1.11 eV for the minority spin, which add in squares. In these sums the two spins have 0.15 and 0.13 states per eV and atom, with root-mean-square velocities of 7.58 and 2.39 × 10⁵ m/s. With one relaxation time, the current's spin polarisation is 85%, in favour of the majority spin."]}, "run_times": {"this_property": ["Our DFT code, r²SCAN single point with band energies (5 atoms, 1,125 k-points, bands at 89 k-points, spin-polarised): 17 s on 4 vCPUs (AMD EPYC).", "Our DFT code, r²SCAN single point with band energies, 4 runs (5 atoms, 1,125 k-points, spin-polarised): from 9 s (bands at 320 k-points) to 12 s (bands at 556 k-points) on 16 vCPUs (AMD EPYC), summing to 43 s.", "BoltzTraP2, band interpolation and Boltzmann transport, 3 runs (5 atoms): from 8 s (8 bands, 89 irreducible k-points) to 10 s (8 bands, 556 irreducible k-points) on 4 vCPUs (AMD EPYC), summing to 28 s.", "Together these used 14 vCPU-minutes."]}}